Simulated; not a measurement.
{"reaction": "[Cu(H₂PO₄)₂(H₂O)₃] + e⁻ ⇌ [Cu(H₂PO₄)₂(H₂O)]⁻ + 2 H₂O", "what": "Reduction of Cu(II) with 2 × phosphate, at a net charge of 0, to Cu(I), with no proton", "ligand": {"name": "phosphate", "as_a_neutral_molecule": "H₃PO₄", "SMILES_without_its_movable_protons,_and_with_its_donors_numbered": "[O-:1]P([O-:2])([O-:3])=[O:4]"}, "about": "An equilibrium in water at 25 °C and infinite dilution, of the sort that decides what wet etches, cleans and polishes dissolve and keep in solution. A complex here has one central atom, and is given in its lowest form found, with whatever number of bound waters that has. Ions and ligands are crossed to fill series, so many of these species would really precipitate, polymerise or react further, or form too slowly to be seen, and none of that is considered.", "series": ["Reduction of M(II) with 2 × phosphate, at a net charge of 0, to M(I), with no proton", "Reduction of Cu(II) with 2 × L, at a net charge of 0, to Cu(I), with no proton", "Reduction of Cu(II) with n × phosphate, at a net charge of +2 − n, to Cu(I), with no proton", "Reduction of Cu(II) with 2 × phosphate, at a net charge of q, to Cu(I), with no proton"], "method": {"solvent": "There are two models of the water, both inside a continuum. The fuller one gives each solute 12 explicit outer waters, beyond any that are bound to its centre. The other has no outer waters. The continuum has no hydrogen bonds, and hydrates small or highly charged ions too weakly, so without outer waters a reaction that neutralises charge is often too favourable by many powers of ten.", "structures": "The learned potential OrbMol-v2, with a cheap continuum and corrections from DFT, searched the number of bound waters, the donors, the protons' places, the shape and the conformation. The lowest forms were then relaxed in B3LYP-D4 by PySCF, in C-PCM water with SMD's radii, with def2-SVP on H to F, def2-TZVP on heavier atoms (less the main groups' f functions), and diffuse functions on N, chalcogens and halogens. They were ranked by their free energy in ωB97M-V, the main method, less 8 kJ/mol for each bound water, which is our estimate of its gain from outer waters. The lowest was given outer waters, as were any close second and any likely form with one or two more bound waters, which may last only among outer ones. The lowest of those was then taken, by that method and the potential's vibrations, or by DFT's own where those were in doubt. It's used in every method. The model with no outer waters uses the form from which that cluster was begun, which needn't be its own lowest. Except under its clusters, a species is described below as it is with no outer waters.", "outer_waters": "The learned potential searched about 250 arrangements of the outer waters on that form, and B3LYP-D4 relaxed the whole of the likeliest cluster in which the solute keeps its protons and ligands. Its vibrations are from one-sided differences of DFT's forces, less the potential's estimate of their anharmonic error. A solute X has the chemical potential of X(H₂O)₁₂, less that of (H₂O)₁₂ at a twelfth of the liquid's concentration. One minimum so stands for the liquid's many arrangements. Bound waters may come off as it relaxes, which leaves more than 12 outer ones, and those further ones are subtracted at water's own chemical potential. The solute's conformation isn't searched again among the waters, so it may keep an inner hydrogen bond that they would really open. A free ligand, or an ion with only water's ligands, usually has the mean of two or three independent searches. Any CCSD(T) value with outer waters is ωB97M-V's, plus what CCSD(T) changes in the reaction without them, in which each proton is for this counted as H₃O⁺ less H₂O. There is none if a species has another form among the waters.", "free_energies": "All methods share the terms for nuclear motion: a rigid rotor with B3LYP-D4's unscaled harmonic vibrations, from differences of its forces, with Grimme's free-rotor entropy for modes under about 100 cm⁻¹. Small imaginary wavenumbers, which waters' nearly free turns often give, count as real. The terms include the spin's multiplicity and the symmetry number, which for a complex and its clusters is that of its donors on the nearest ideal polyhedron, halved if it's chiral and its ligand isn't. A linear complex has the whole molecule's, if that is larger. Other forms, conformers and orbital degeneracy aren't counted. Solutes are at 1 mol/L, and water is the pure liquid.", "energies": "Final energies are single points by PySCF, in the def2-TZVPD basis with density fitting, in SMD's continuum of water at 25 °C, with SMD18's radii for Br and I and at least 2 Å for each metal. Elements past Kr have def2's scalar-relativistic core potentials, and there is no other relativity, no spin–orbit coupling and no counterpoise correction. The second continuum is C-PCM, with 1.2 times the van der Waals radii (1.32 Å for H, and at least 2.4 Å for metals) and no surface tensions. The values in a vacuum are on the same structures. There most ions with two or more negative charges don't bind their last electrons, which only the basis holds in. Open shells are unrestricted. Several fillings of the centre's open shell were tried where its levels lie close.", "water": "With outer waters, a water molecule's chemical potential is the step from (H₂O)₁₂ to (H₂O)₁₃, by the means of about 16 searches of each. Without them, it's that of one molecule in the continuum, at 55.34 mol/L.", "protons": "With outer waters, the proton's chemical potential is calculated, as the step from (H₂O)₁₂ to H⁺(H₂O)₁₂. Without them it isn't calculated: its hydration free energy is −1112.5 kJ/mol, which Tissandier and colleagues derived from measurements (as given by Kelly, Cramer and Truhlar, J. Phys. Chem. B 111, 408).", "electrons": "The electron is at the standard hydrogen electrode, with H₂ gas at 1 bar calculated in the same method.", "properties": "Charges, spins and Wiberg's bond orders are of ωB97M-V's orbitals in SMD, in intrinsic atomic orbitals that are built on the free atoms' Hartree–Fock orbitals. The frontier levels are that calculation's too, where the lowest empty one is often a diffuse state, and the dipole is about the centre of mass.", "tests": "Of 464 species that were searched again with twice the starts, 13 came out over 14 kJ/mol lower with outer waters, which is 2.5 powers of ten in a constant, and 13 as much higher. The largest fall was 25 kJ/mol. Of 925 searches of outer waters on ions that had several, 1 ended over 25 kJ/mol above their middle one, or the lower of two. Such a stray is left out, but wouldn't be noticed in a complex with a ligand, which nearly always has only one. In 189 reactions with no outer waters, ωB97M-V/def2-QZVPPD was 2.9 kJ/mol from the main method on average (4.2% of their free energies' mean size). In 189 reactions with no outer waters, ωB97M-V by Psi4 was 0.9 kJ/mol from the main method on average (1.3% of their free energies' mean size).", "runs": "The runs below include those on rival forms, whose warnings needn't apply to the forms that are used."}, "results": [{"model": "with 12 outer waters", "equation": "[Cu(H₂PO₄)₂(H₂O)₃] + e⁻ ⇌ [Cu(H₂PO₄)₂(H₂O)]⁻ + 2 H₂O", "known_error": "Against 76 potentials that were measured, or follow from measured constants, ωB97M-V's values with 12 outer waters were 0.20 V off on average (34% of their mean size), with a mean error of +0.12. The other methods' average misses were: PBE0-D3(BJ) 0.19, r²SCAN-D4 0.31, CCSD(T) 0.08 (on 12). Between like-charged cases that differ only in the ion or the ligand, the 104 changes were off by 35% of their measured mean size, and 96% of the 83 of 0.2 V or more had the right sign. Within one oxidation state, the 46 changes were off by 14% of their measured mean size, and 100% of the 35 of 0.2 V or more had the right sign. The check of ωB97M-V, whose marks were 0.3 V, 50% and 85%, was passed. For the 5 with this case's charges, the mean error was +0.05, with a standard deviation of 0.33. For the 12 with this ion, the mean error was −0.09, with a standard deviation of 0.09. For the 2 with this ligand, the mean error was −0.11.", "scatter": "Independent searches of one solute's outer waters scatter by about 6 kJ/mol, which here is a standard deviation of about 0.08 in the value.", "standard potential against the hydrogen electrode, in V": {"ωB97M-V": -0.12, "PBE0-D3(BJ)": -0.09, "r²SCAN-D4": -0.33}, "agreement": "The 3 methods agree in sign, and span 0.24, or 200% of ωB97M-V's value. They share the structures and the model of the water, whose errors aren't in that spread."}, {"model": "with no outer waters", "equation": "[Cu(H₂PO₄)₂(H₂O)₄] + e⁻ ⇌ [Cu(H₂PO₄)₂(H₂O)]⁻ + 3 H₂O", "known_error": "Against 76 potentials that were measured, or follow from measured constants, ωB97M-V's values with no outer waters were 0.47 V off on average (83% of their mean size), with a mean error of +0.43. The other methods' average misses were: PBE0-D3(BJ) 0.36, r²SCAN-D4 0.27, LC-ωPBE-D3(BJ) 0.44, CCSD(T) 0.29 (on 12). Between like-charged cases that differ only in the ion or the ligand, the 104 changes were off by 29% of their measured mean size, and 99% of the 83 of 0.2 V or more had the right sign. Within one oxidation state, the 46 changes were off by 18% of their measured mean size, and 100% of the 35 of 0.2 V or more had the right sign. The check of ωB97M-V, whose marks were 0.3 V, 50% and 85%, was missed. For the 5 with this case's charges, the mean error was +0.32, with a standard deviation of 0.23. For the 12 with this ion, the mean error was +0.38, with a standard deviation of 0.18. For the 2 with this ligand, the mean error was +0.31.", "standard potential against the hydrogen electrode, in V": {"ωB97M-V": 0.44, "PBE0-D3(BJ)": 0.27, "r²SCAN-D4": 0.03, "LC-ωPBE-D3(BJ)": 0.54}, "agreement": "The 4 methods agree in sign, and span 0.51, or 116% of ωB97M-V's value. They share the structures and the model of the water, whose errors aren't in that spread.", "in_another_continuum": {"ωB97M-V in C-PCM": 0.41}}], "free_energy's_parts_kJ_per_mol, with H₂ as the reductant": {"ωB97M-V energy in a vacuum": 1431.7, "ωB97M-V SMD solvation": -241.7, "the protons' cited hydration": -1112.5, "B3LYP-D4 nuclear motion, with spin and symmetry": -119.9, "total with no outer waters": -42.5, "ωB97M-V change to the model with outer waters": 53.9, "total with 12 outer waters": 11.3}, "species": [{"species": "[Cu(H₂PO₄)₂(H₂O)₄]", "spin": "doublet", "spins_tried": ["doublet"], "ωB97M-V_⟨S²⟩": 0.751, "coordination_number": 6, "shape": "octahedral", "opposite_each_other": ["H₂O and H₂O", "H₂O and phosphoryl O of H₂PO₄", "H₂O and phosphoryl O of H₂PO₄"], "bonds_to_the_centre": [{"donor": "phosphoryl O of H₂PO₄", "B3LYP-D4_lengths_Å": [1.981, 2.011], "ωB97M-V_bond_orders": [0.22, 0.2]}, {"donor": "H₂O", "B3LYP-D4_lengths_Å": [2.023, 2.06, 2.328, 2.453], "ωB97M-V_bond_orders": [0.18, 0.16, 0.07, 0.06]}], "ωB97M-V_charges_e": {"Cu": 1.44, "H₂PO₄, on average": -0.8, "H₂O, on average": 0.04}, "ωB97M-V_spin_on_the_centre": 0.79, "the_ligands'_movable_protons_are_on": {"phosphoryl O": 4}, "most_positive_proton": {"on": "O", "ωB97M-V_charge_e": 0.441, "B3LYP-D4_bond_length_Å": 0.973}, "ωB97M-V_levels_eV": {"highest filled": -10.655, "lowest empty": -0.673}, "ωB97M-V_dipole_D": 11.18, "ωB97M-V_SMD_solvation_energy_kJ_per_mol": -169.5, "B3LYP-D4_zero_point_energy_kJ_per_mol": 463.7, "symmetry_number": 2, "searched": {"relaxations by the learned potential": 924, "constitutions ranked by DFT": 89, "forms that DFT began to relax": 10}, "other_forms": [{"form": "[Cu(H₂PO₄)₂(H₂O)₃]", "spin": "doublet", "shape": "square pyramidal", "donors": {"phosphoryl O of H₂PO₄": 2, "H₂O": 3}, "the_ligands'_movable_protons_are_on": {"phosphoryl O": 4}, "free_energy_above_it_with_no_outer_waters_kJ_per_mol": {"ωB97M-V": -3.3, "PBE0-D3(BJ)": -5.6, "r²SCAN-D4": -3.4, "LC-ωPBE-D3(BJ)": -8.4}}], "B3LYP-D4_harmonic_wavenumbers_cm⁻¹": "41 49 54 67 85 93 106 112 128 132 140 146 148 151 164 174 176 194 200 235 239 279 302 328 340 356 367 372 375 394 399 403 408 423 478 484 495 507 516 528 538 620 630 652 677 807 846 850 892 901 931 991 995 1018 1040 1123 1142 1164 1253 1577 1582 1599 1606 2999 3206 3490 3573 3734 3742 3744 3763 3787 3806 3818 3840", "B3LYP-D4_atoms_Å": "Cu 0.000 0.000 0.000; O 0.829 -1.009 -1.489; P 0.732 -2.527 -1.520; O 1.337 -3.076 -2.880; O -0.653 -3.091 -1.378; O 1.722 -3.129 -0.420; O 0.251 -1.547 1.260; P -0.900 -2.208 2.024; O -1.536 -3.324 1.098; O -0.303 -3.018 3.263; O -1.915 -1.257 2.571; O -2.146 -0.709 -0.953; O 2.042 0.958 0.573; O -0.985 0.990 1.464; O -0.295 1.622 -1.234; H 2.209 -2.716 -3.120; H 1.495 -2.720 0.448; H -1.223 -3.291 0.140; H 0.293 -3.749 3.023; H -1.843 -1.600 -1.225; H -2.815 -0.872 -0.271; H 2.069 1.219 1.507; H 2.755 0.306 0.482; H -1.470 0.287 1.980; H -1.661 1.594 1.115; H -1.084 1.447 -1.776; H 0.432 1.726 -1.871", "its_clusters_with_outer_waters": [{"its_form_in_this_cluster": {"form": "[Cu(H₂PO₄)₂(H₂O)₃]", "spin": "doublet", "shape": "square pyramidal", "donors": {"phosphoryl O of H₂PO₄": 2, "H₂O": 3}, "the_ligands'_movable_protons_are_on": {"phosphoryl O": 4}}, "hydrogen_bonds_given_to_the_outer_waters": 8, "hydrogen_bonds_taken_from_them": 8, "ωB97M-V_charge_on_them_e": 0.22, "B3LYP-D4_bonds_to_the_centre_Å": {"phosphoryl O of H₂PO₄": [1.964, 1.972], "H₂O": [2.021, 2.041, 2.294]}, "ωB97M-V_chemical_potential_less_that_with_no_outer_waters_kJ_per_mol": -39.4}], "the_first_cluster's_B3LYP-D4_atoms_Å": "Cu 0.000 0.000 0.000; O 0.440 -0.590 -1.821; P -0.108 -1.737 -2.671; O -0.329 -1.237 -4.147; O -1.410 -2.324 -2.193; O 1.022 -2.838 -2.792; O 0.155 -1.835 0.705; P -0.988 -2.680 1.280; O -1.694 -3.446 0.098; O -0.392 -3.803 2.205; O -1.970 -1.869 2.089; O -3.456 -0.545 -1.928; O 2.117 0.642 0.607; O -0.745 0.534 1.823; O -0.515 1.807 -0.744; H 0.448 -0.733 -4.568; H 1.540 -2.978 -1.929; H -1.578 -3.010 -0.817; H 0.348 -4.362 1.788; H -2.755 -1.236 -2.012; H -3.596 -0.430 -0.953; H 2.145 0.633 1.593; H 2.832 0.048 0.284; H -1.260 -0.258 2.120; H -1.404 1.270 1.738; H -0.979 1.688 -1.629; H 0.313 2.324 -0.918; O 2.707 0.593 -2.709; H 2.665 1.499 -2.344; H 1.878 0.173 -2.365; O 3.958 -0.908 -0.759; H 3.705 -0.384 -1.558; H 4.920 -0.833 -0.673; O 1.576 -5.154 1.145; H 1.274 -5.900 0.603; H 1.969 -4.511 0.509; O 1.619 0.589 3.298; H 0.695 0.659 2.975; H 1.773 1.397 3.811; O -1.916 1.447 -2.955; H -2.537 0.754 -2.605; H -1.384 0.978 -3.618; O -3.833 -0.202 0.755; H -3.217 -0.808 1.222; H -3.481 0.694 0.920; O 1.678 0.063 -5.183; H 1.386 0.863 -5.647; H 2.148 0.384 -4.372; O -2.541 2.362 1.044; H -1.908 2.491 0.304; H -2.716 3.237 1.421; O 2.245 -3.039 -0.499; H 1.535 -2.563 0.001; H 2.985 -2.390 -0.561; O 1.992 2.787 -1.023; H 2.204 2.148 -0.298; H 2.297 3.656 -0.723; O -5.754 -1.279 -3.237; H -4.925 -1.001 -2.774; H -5.902 -0.596 -3.907; O -1.731 -1.615 4.833; H -1.824 -1.713 3.858; H -2.390 -0.947 5.074"}, {"species": "[Cu(H₂PO₄)₂(H₂O)]⁻", "spin": "singlet", "coordination_number": 3, "shape": "trigonal planar", "bonds_to_the_centre": [{"donor": "phosphoryl O of H₂PO₄", "B3LYP-D4_lengths_Å": [1.993, 2.001], "ωB97M-V_bond_orders": [0.17, 0.17]}, {"donor": "H₂O", "B3LYP-D4_lengths_Å": [2.131], "ωB97M-V_bond_orders": [0.1]}], "ωB97M-V_charges_e": {"Cu": 0.74, "H₂PO₄, on average": -0.9, "H₂O": 0.06}, "the_ligands'_movable_protons_are_on": {"phosphoryl O": 4}, "most_positive_proton": {"on": "O", "ωB97M-V_charge_e": 0.435, "B3LYP-D4_bond_length_Å": 0.972}, "ωB97M-V_levels_eV": {"highest filled": -8.611, "lowest empty": 0.594}, "ωB97M-V_dipole_D": 12.14, "ωB97M-V_SMD_solvation_energy_kJ_per_mol": -318.8, "B3LYP-D4_zero_point_energy_kJ_per_mol": 263.1, "symmetry_number": 2, "searched": {"relaxations by the learned potential": 308, "constitutions ranked by DFT": 22, "forms that DFT began to relax": 9}, "other_forms": [{"form": "[Cu(H₂PO₄)₂]⁻", "spin": "singlet", "shape": "linear", "donors": {"phosphoryl O of H₂PO₄": 2}, "the_ligands'_movable_protons_are_on": {"phosphoryl O": 4}, "free_energy_above_it_with_no_outer_waters_kJ_per_mol": {"ωB97M-V": 3.7, "PBE0-D3(BJ)": 5.2, "r²SCAN-D4": 7.0, "LC-ωPBE-D3(BJ)": 2.8}}], "B3LYP-D4_harmonic_wavenumbers_cm⁻¹": "12 33 53 77 81 94 103 121 156 174 214 220 254 263 274 353 354 374 402 410 472 480 483 488 492 519 524 769 784 838 843 880 885 997 1007 1039 1047 1142 1151 1252 1293 1576 2930 2969 3754 3756 3758 3832", "B3LYP-D4_atoms_Å": "Cu 0.000 0.000 0.000; O 1.302 1.406 0.550; P 0.953 2.818 0.112; O -0.401 3.330 0.514; O 2.036 3.829 0.713; O 1.167 2.967 -1.459; O -1.642 -0.015 -1.144; P -1.951 1.290 -1.855; O -3.228 1.080 -2.794; O -2.465 2.372 -0.805; O -0.860 1.863 -2.715; O 0.367 -1.927 0.833; H 0.081 -2.666 0.272; H 0.419 2.548 -1.996; H 1.299 -2.110 1.033; H -3.954 0.580 -2.383; H 2.957 3.526 0.638; H -1.715 2.771 -0.258", "its_clusters_with_outer_waters": [{"hydrogen_bonds_given_to_the_outer_waters": 4, "hydrogen_bonds_taken_from_them": 7, "ωB97M-V_charge_on_them_e": -0.05, "B3LYP-D4_bonds_to_the_centre_Å": {"phosphoryl O of H₂PO₄": [2.01, 2.06], "H₂O": [2.052]}, "ωB97M-V_chemical_potential_less_that_with_no_outer_waters_kJ_per_mol": -19.7}], "the_first_cluster's_B3LYP-D4_atoms_Å": "Cu 0.000 0.000 0.000; O 1.422 1.414 -0.471; P 0.904 2.836 -0.625; O -0.141 3.222 0.402; O 2.100 3.858 -0.658; O 0.322 3.051 -2.093; O -1.930 0.140 -0.543; P -2.607 1.357 -1.157; O -4.146 1.075 -1.334; O -2.587 2.567 -0.115; O -2.013 1.811 -2.467; O 0.716 -1.363 1.356; H 0.053 -2.034 1.662; H -0.540 2.565 -2.276; H 1.574 -1.795 1.120; H -4.608 0.840 -0.457; H 2.836 3.714 0.030; H -1.651 2.884 0.115; O -5.190 0.604 1.030; H -5.208 1.541 1.329; H -4.412 0.234 1.507; O -3.140 4.067 -3.547; H -3.203 3.947 -4.506; H -2.768 3.217 -3.206; O 3.277 -1.924 0.686; H 3.808 -2.451 1.301; H 3.474 -0.984 0.914; O -0.943 5.605 -2.724; H -0.371 4.861 -2.458; H -1.751 5.150 -3.053; O 1.470 0.361 3.331; H 1.172 -0.367 2.730; H 1.634 -0.054 4.191; O 3.977 3.462 1.099; H 3.903 2.485 1.253; H 4.859 3.599 0.720; O -2.692 -0.295 2.034; H -2.471 -0.243 1.073; H -2.125 0.420 2.403; O -0.849 1.760 2.703; H -0.038 1.331 3.054; H -0.552 2.256 1.908; O 3.372 0.808 1.310; H 2.673 1.005 0.636; H 2.860 0.718 2.144; O -1.378 -2.701 2.370; H -1.836 -3.347 1.811; H -1.923 -1.876 2.309; O -4.587 3.238 1.665; H -3.890 3.127 0.979; H -5.073 4.040 1.423; O -2.951 3.087 3.978; H -3.566 3.190 3.222; H -2.172 2.635 3.589"}], "run_times": ["a search by a learned potential (OrbMol-v2, with a cheap continuum), with single points by B3LYP-D4 in C-PCM water in PySCF (24 atoms): 761 s on 16 vCPUs (AMD EPYC).", "relaxation of the likeliest forms by B3LYP-D4 in C-PCM water, in PySCF, 2 runs (24 to 27 atoms): 801 to 868 s each on 16 vCPUs (AMD EPYC).", "a search by a learned potential (OrbMol-v2, with a cheap continuum), with single points and forces by B3LYP-D4 in C-PCM water in PySCF, 3 runs (21 to 27 atoms): 558 to 1,507 s each on 16 vCPUs (AMD EPYC).", "a search by a learned potential (OrbMol-v2, with a cheap continuum), with single points by B3LYP-D4 in C-PCM water in PySCF (3 atoms): 18 s on 8 vCPUs (AMD EPYC).", "relaxation of the likeliest forms by B3LYP-D4 in C-PCM water, in PySCF (3 atoms): 17 s on 4 vCPUs (AMD EPYC).", "vibrations by B3LYP-D4 in C-PCM water, in PySCF, 2 runs (2 to 3 atoms): 5 to 7 s each on 4 vCPUs (AMD EPYC).", "def2-TZVPD single points in PySCF, in four functionals in SMD water, and in ωB97M-V also in C-PCM and a vacuum, 4 runs (2 to 18 atoms): 5 to 807 s each on 4 vCPUs (AMD EPYC, Intel Xeon).", "def2-TZVPD single points in PySCF, in four functionals in SMD water, and in ωB97M-V also in C-PCM and a vacuum, 5 runs (24 to 27 atoms): 1,180 to 1,822 s each on 8 vCPUs (AMD EPYC).", "vibrations by B3LYP-D4 in C-PCM water, in PySCF, 2 runs (24 to 27 atoms): 719 to 1,087 s each on 32 vCPUs (AMD EPYC).", "a search of outer waters by a learned potential (OrbMol-v2, with a cheap continuum), 4 runs (54 to 63 atoms): 624 to 1,324 s each on 32 vCPUs (AMD EPYC, Intel Xeon).", "relaxation with outer waters by B3LYP-D4 in C-PCM water, in PySCF, 3 runs (57 to 63 atoms): 994 to 3,182 s each on 32 vCPUs (AMD EPYC, Intel Xeon).", "def2-TZVPD single points in PySCF, in three functionals in SMD water, 4 runs (54 to 63 atoms): 1,050 to 2,351 s each on 32 vCPUs (AMD EPYC, Intel Xeon).", "vibrations with outer waters by B3LYP-D4 in C-PCM water, in PySCF, 10 runs (54 to 63 atoms): 1,729 to 3,519 s each on 32 vCPUs (AMD EPYC).", "relaxation of the likeliest forms by B3LYP-D4 in C-PCM water, in PySCF (21 atoms): 919 s on 8 vCPUs (AMD EPYC).", "vibrations by B3LYP-D4 in C-PCM water, in PySCF, 2 runs (15 to 18 atoms): 378 to 402 s each on 16 vCPUs (AMD EPYC).", "a search for forms with more bound waters by a learned potential (OrbMol-v2, with a cheap continuum), with single points by B3LYP-D4 in C-PCM water in PySCF (21 atoms): 84 s on 8 vCPUs (AMD EPYC).", "relaxation with outer waters by B3LYP-D4 in C-PCM water, in PySCF (54 atoms): 2,645 s on 16 vCPUs (AMD EPYC).", "relaxation by B3LYP-D4 in C-PCM water, in PySCF (2 atoms): 17 s on 4 vCPUs (AMD EPYC)."]}